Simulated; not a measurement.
{"formula": "HgIn2Se4", "space_group": "I-4", "property": "relaxed structure and ground state", "method": {"name": "PBEsol", "program": "VASP 6.6.1", "in_general": "The crystal is relaxed with density functional theory in VASP, a plane-wave PAW code, using PBEsol, a GGA functional, with spin. DFT starts from a learned potential's guess (PET-MAD or PET-OMat) where that lies near the starting structure, and from the starting structure too where the guess goes far. A few collinear magnetic orders are tried wherever a moment survives, and the relaxation keeps the starting symmetry unless such an order lowers it. All this is at 0 K, for perfectly ordered crystals, without zero-point energy, spin–orbit coupling, a Hubbard U or long-range dispersion forces. VASP gives the energies, forces and stresses, and our own optimiser moves the atoms and the cell, with the stress corrected for the finite cutoff."}, "structure": {"cell": {"a": 5.845, "c": 11.538}, "sites": [["Hg", "2a", 0, 0, 0], ["In", "2b", 0, 0, 0.5], ["In", "2c", 0, 0.5, 0.25], ["Se", "8g", 0.2194, 0.2716, 0.6401]], "relaxed_in": "PBEsol", "starting_structure": "a measured one from the Crystallography Open Database", "before_relaxation": {"space_group": "I-4", "cell": {"a": 5.764, "c": 11.8}, "sites": [["Hg", "2a", 0, 0, 0], ["In", "2b", 0, 0, 0.5], ["In", "2c", 0, 0.5, 0.25], ["Se", "8g", 0.23, 0.27, 0.637]]}}, "values": {"volume_Å3_per_atom": 28.16, "density_g_per_cm3": 6.29, "formation_energy_eV_per_atom": -0.436, "band_gap_eV": 0.5, "least_direct_gap_eV": 0.5, "magnetic_order": "none"}, "measured": ["Measured at an unlisted temperature: a = 5.764 Å and c = 11.800 Å (Hahn et al., Zeitschrift für anorganische und allgemeine Chemie 279, 241, 1955; COD 1537377). The relaxed volume is 0.6% larger. In the measured cell, the relaxed fractional coordinates put every atom within 0.08 Å of its measured place."], "notes_on_the_results": {"notes": ["Relaxed HgIn₂Se₄: space group I-4, 7 atoms in the primitive cell, 28.16 Å³ per atom, 6.29 g/cm³", "Neighbours: Hg has 4 Se at 2.66 Å [HgSe₄ tetrahedron, angles 105 to 112°]. In1 has 4 Se at 2.60 Å [InSe₄ tetrahedron, angles 103 to 113°]. In2 has 4 Se at 2.61 Å [InSe₄ tetrahedron, angles 104 to 122°]. Se has 2 In at 2.60 and 2.61 Å and 1 Hg at 2.66 Å.", "Formation energy: −0.436 eV per atom, from solid Hg (space group R-3m), tetragonal In (space group I4/mmm) and trigonal Se (space group P3_121).", "Magnetism: no moments survive from a start with parallel spins.", "Band gap (PBEsol): 0.50 eV, direct, at Γ."]}, "run_times": {"this_calculation": ["VASP, PBEsol single point, 3 runs (7 atoms): from 19 s (3×3×3 k-mesh, spin-polarised, light settings) to 27 s (128 k-points) on 16 vCPUs (Intel Xeon), summing to 72 s.", "The learned potential PET-OMat, finite-difference Hessian to precondition DFT's relaxation (7 atoms): 11 s on 4 vCPUs (AMD EPYC).", "VASP, PBEsol relaxation (7 atoms, 4×4×4 k-mesh, 3 steps): 57 s on 16 vCPUs (Intel Xeon).", "VASP, PBEsol single point with band energies (7 atoms, 5×5×5 k-mesh, bands at 100 k-points): 75 s on 16 vCPUs (Intel Xeon).", "Together these used 55 vCPU-minutes."]}}